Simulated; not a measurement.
{"formula": "Ag3InAl2Se6", "space_group": "I-4", "property": "refractive index and optical absorption", "method": {"name": "r²SCAN+rVV10 by independent particles, moved to HSE06's gap, without excitons, local fields, phonons or spin–orbit coupling", "program": "dft", "known_error": "In our tests on 54 crystals with direct gaps over 1.2 eV, it missed the refractive index measured below the gap by 3% on average, while Abbe numbers were about a quarter too high, and absorption near the edge was often only half the measured."}, "notes": ["The onsets share the error of HSE06's gap. In our tests on 80 compounds of Cu or Ag, HSE06 missed the measured gap by 0.35 eV on average, and was usually too narrow.", "The remaining notes are on the crystal's structure and ground state.", "r²SCAN+rVV10 puts Cu's and Ag's filled d levels too high, so such a compound's gap is typically 0.6 to 1.1 eV too narrow, and can close."], "caution": "Some of these results are doubtful; see the notes after them.", "structure": {"cell": {"a": 6.024, "c": 33.53}, "sites": [["Ag", "2a", 0, 0, 0], ["Ag", "2c", 0, 0.5, 0.25], ["Ag", "4e", 0, 0, 0.3365], ["Ag", "4f", 0, 0.5, 0.5792], ["In", "4e", 0, 0, 0.166], ["Al", "2b", 0, 0, 0.5], ["Al", "2d", 0, 0.5, 0.75], ["Al", "4f", 0, 0.5, 0.0804], ["Se", "8g", 0.2134, 0.2517, 0.4601], ["Se", "8g", 0.2269, 0.2609, 0.12], ["Se", "8g", 0.2319, 0.2677, 0.7902]], "relaxed_in": "r²SCAN+rVV10", "starting_structure": "a guess, made by putting other elements into another crystal's structure, and relaxing or resizing it with learned potentials"}, "values": {"refractive_index_at_long_wavelengths": 2.52, "electronic_permittivity": 6.37, "refractive_index_at_589_nm": 2.83, "refractive_index_at_589_nm_by_polarisation": {"across c": 2.86, "along c": 2.77}, "birefringence_at_long_wavelengths": 0.037, "birefringence_at_589_nm": 0.088, "abbe_number": null, "onset_of_direct_absorption_at_1_per_μm_eV": 1.96, "onset_above_band_gap_eV": 0.15, "onset_of_direct_absorption_at_10_per_μm_eV": 3.08, "direct_absorption_at_589_nm_per_μm": 2.9, "efficiency_of_an_ideal_solar_cell_0.5_μm_thick_by_direct_absorption_percent": 23.0}, "ground_state": {"method": "r²SCAN+rVV10", "program": "dft", "energy_above_hull_meV_per_atom": 1, "magnetic_order": "none"}, "notes_on_the_results": {"notes": ["Every transition is moved up by 0.57 eV, which makes the least direct gap 1.81 eV, as in HSE06. That is also its band gap.", "The transition across r²SCAN+rVV10's least direct gap, at Γ, is allowed: its Kane energy 2|p|²/m is 2.36 eV, as a mean over polarisations (0.00 across c and 7.1 along c).", "Some polarisation reaches 1 per μm at 1.83 eV, and at 2.03 eV all of them do, a spread of 0.19 eV. By axis, it is first reached at 2.03 eV across c and 1.83 eV along c.", "Up to 9 eV, the mean ε₂, smoothed, has peaks of 4.8 at 3.4 eV, 8.2 at 5.6 eV and 8.2 at 7.2 eV.", "Light of 589 nm lies above the direct gap, so the index there is the real part of a complex one, which we haven't tested and which can change fast with the wavelength. The mean index rises by 0.0912 from 656 to 486 nm, for an Abbe number of 20.1, which doesn't count, since the crystal absorbs at or near those wavelengths.", "Sunlight (AM1.5G) offers 19.4 mA/cm² above the band gap of 1.81 eV, of which a film 500 nm thick on a mirror, with no reflection at its front, absorbs 16.6. With only the radiative loss of a perfect absorber with that gap, a film's efficiency would be 23.0%."]}, "run_times": {"this_property": ["HSE06 single point with band energies (24 atoms, 25 k-points, bands at 5 k-points): 80 s on 32 vCPUs (AMD EPYC).", "r²SCAN+rVV10 single point with independent-particle optics, 2 runs (24 atoms, 25 k-points): 2.0 min (1 k-point for the optics, 36 empty bands) and 26 min (110 empty bands) on 4 vCPUs (AMD EPYC).", "Together these used 2.6 vCPU-hours."]}}